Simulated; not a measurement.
{"formula": "C4H12F10N2Th2", "space_group": "P2_1/c", "property": "effective masses", "method": {"name": "r²SCAN+rVV10 without spin–orbit coupling or phonons, as the bare bands' conductivity masses, averaged over each edge's carriers at 300 K", "program": "The DFT code and BoltzTraP2 26.3.1"}, "notes": ["The layers lie in the bc plane.", "A carrier's mass is the harmonic mean over directions.", "The distance to the next band is the least at one k-point, among the states within 0.1 eV of the edge.", "A density-of-states mass gives the effective density of states at 300 K, and can lie under the conductivity mass where a band isn't parabolic.", "Values are capped at 50 mₑ. A heavier mass is only rough, and the interpolation's noise can make it far too light.", "In reality an actinide's 5f bands are much changed by spin–orbit coupling and by correlation, which are left out, so the figures for any edge that is made of them are only a rough guide.", "Coordinates of k are in the reciprocal axes of the conventional cell.", "The remaining notes are on the crystal's structure and ground state.", "The gap in r²SCAN+rVV10 is typically 20 to 30% too narrow, by our tests.", "With spin–orbit coupling a gap in r²SCAN+rVV10 is usually too narrow, so it needn't be nearer the real one than the gap without."], "caution": "Some of these results are doubtful; see the notes after them.", "values": {"electron_mass_mₑ": 26, "electron_masses_by_direction_mₑ": {"along b": 11, "along c": 38, "normal to the bc plane": "over 50"}, "electron_mass_within_layers_mₑ": 17, "electron_density_of_states_mass_mₑ": 19, "effective_density_of_conduction_states_at_300_K_per_cm3": 2.1e+21, "conduction_bottom_at": "Γ", "distance_to_the_next_conduction_band_eV": 0.0, "hole_mass_mₑ": 5.3, "hole_masses_by_direction_mₑ": {"at 2° from the normal to the bc plane": 2.5, "along b": 9.1, "at 2° from c": 18}, "hole_mass_within_layers_mₑ": 12, "hole_density_of_states_mass_mₑ": 9.8, "effective_density_of_valence_states_at_300_K_per_cm3": 7.7e+20, "valence_top_at": "near k = (0, 0.26, 0)", "distance_to_the_next_valence_band_eV": 0.0}, "structure": {"cell": {"a": 8.835, "b": 7.208, "c": 8.928, "beta": 104.89}, "sites": [["N", "4e", 0.0822, 0.1627, 0.071], ["H", "4e", 0.0061, 0.7389, 0.9657], ["H", "4e", -0.0023, 0.0869, 0.2639], ["H", "4e", 0.1295, 0.5727, 0.7124], ["H", "4e", 0.149, 0.1921, 0.864], ["H", "4e", 0.184, 0.2274, 0.133], ["H", "4e", 0.2117, 0.513, 0.4636], ["Th", "4e", 0.4289, 0.6466, 0.1544], ["C", "4e", 0.0303, 0.0188, 0.1677], ["C", "4e", 0.1126, 0.0801, 0.9281], ["F", "4e", 0.1631, 0.6443, 0.0816], ["F", "4e", 0.3492, 0.1539, 0.7377], ["F", "4e", 0.3624, 0.0777, 0.4555], ["F", "4e", 0.3753, 0.5342, 0.676], ["F", "4e", 0.388, 0.7038, 0.4031]], "relaxed_in": "r²SCAN+rVV10", "starting_structure": "a measured one from the Crystallography Open Database"}, "ground_state": {"method": "r²SCAN+rVV10", "program": "dft", "energy_above_hull_meV_per_atom": 47, "magnetic_order": "none"}, "notes_on_the_results": {"notes": ["Electrons, whose edge lies at Γ: 11.2 mₑ along b, 38.5 along c and 1500 normal to the bc plane, with a harmonic mean of 25.9. Within the layers the mass runs from 11.2 mₑ along b to 38.5 along c, with a harmonic mean of 17.4. Their density-of-states mass, with all bands and valleys, is 19.4 mₑ. At the edge's own wavevector, the next band lies 0.04 eV higher. Among the states within 0.1 eV of the edge, that vertical distance falls to zero.", "The valence band comes within 0.02 eV of its top at Γ too.", "With spin–orbit coupling the conduction bottom is at a point near k = (0.04, 0, −0.21), so the electrons' masses may differ from these.", "The remaining notes are on the crystal's structure and ground state.", "The ground state's band edges weren't searched for again with spin–orbit coupling, so its gap with that may be too wide."], "on_the_method": {"known_error": "We have no test on bands as narrow as its electrons' and holes', whose masses depend strongly on the functional, and whose real carriers often hop as small polarons."}}, "run_times": {"this_property": ["r²SCAN+rVV10 single point with band energies, 7 runs (60 atoms, 24 k-points): from 11 s (bands at 12 k-points) to 65 s (bands at 320 k-points) on 16 vCPUs (AMD EPYC), summing to 4.5 min.", "BoltzTraP2, band interpolation and Boltzmann transport (60 atoms, 35 bands, 492 irreducible k-points): 30 s on 4 vCPUs (AMD EPYC).", "Together these used 73 vCPU-minutes."]}}